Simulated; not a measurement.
{"formula": "BaCuAuSn2", "space_group": "I-4m2", "property": "relaxed structure and formation energy", "method": {"name": "r²SCAN", "program": "dft", "known_error": "On alloys and other crystals with few anions or none in our tests, it missed measured formation enthalpies by 0.05 eV per atom and volumes by 1.5% on average. Its competing phases and elements may have used any of our builds. Put on one zero, their energies agreed within 0.13 meV per atom in nine of ten, but about one magnetic run in fifty ended in another state."}, "notes": ["A learned potential took the relaxation's first steps, and DFT finished it. No distortion of lower symmetry was looked for, except any that an order of spins or orbitals brings, so the crystal may be unstable against one.", "The values with spin–orbit coupling rest on a further run, with no atom moved. All the others leave it out.", "The hull is built from a list of measured and predicted phases of these elements, in the same method. Most of those were relaxed by a learned potential and then loosely by DFT, which in a few left the potential's cell as it was.", "In our tests the cohesive energies of 22 transition metals missed by 0.4 eV per atom on average, and a compound carries its elements' errors in proportion.", "The states at the Fermi level are averaged over about 0.1 eV.", "The formation energy is relative to bcc Ba, fcc Cu, fcc Au and grey Sn.", "Our list of phases has no other structure of this formula, so none was compared.", "r²SCAN puts grey tin, the reference for Sn, about 0.1 eV per atom too far below white tin, the metal (against the real difference in Mehl et al., arXiv:2010.07168). So a metal's formation energy can be about 0.1 eV too high for each Sn atom, as our fit to measured intermetallics also finds, with a wide scatter. That changes its energy above the hull only where elemental Sn is a competing phase."], "values": {"formation_energy_eV_per_atom": -0.475, "energy_above_hull_meV_per_atom": 65, "cohesive_energy_eV_per_atom": 3.65, "band_gap_eV": 0.0, "states_at_fermi_level_per_eV_per_atom": 0.36, "unenhanced_sommerfeld_coefficient_mJ_per_K2_per_mol_of_atoms": 0.86, "density_g_per_cm3": 8.29, "volume_Å3_per_atom": 25.44, "magnetic_order": "none", "formation_energy_with_spin_orbit_eV_per_atom": -0.48, "band_gap_with_spin_orbit_eV": 0.0, "states_at_fermi_level_with_spin_orbit_per_eV_per_atom": 0.36, "dimensions_of_bonding": 3, "is_polar": false, "nearest_neighbours_Å": {"Au–Sn": 2.72, "Cu–Sn": 2.72, "Ba–Cu": 3.68}, "neighbours": {"Ba": "4 Cu at 3.68 Å, 4 Au at 3.68 Å and 8 Sn at 3.68 Å [2 more Sn at 4.12 Å]", "Cu": "4 Sn at 2.72 Å, 4 Au at 3.37 Å and 4 Ba at 3.68 Å", "Au": "4 Sn at 2.72 Å, 4 Cu at 3.37 Å and 4 Ba at 3.68 Å", "Sn": "2 Cu at 2.72 Å, 2 Au at 2.72 Å, 1 Sn at 2.97 Å and 4 Ba at 3.68 Å [1 more Ba at 4.12 Å]"}, "lowest_mixture_of_other_formulas": [{"formula": "BaAuSn2", "space_group": "Cmcm", "share_of_atoms": 0.8, "formation_energy_eV_per_atom": -0.675, "structure_is_by_analogy": true}, {"formula": "Cu", "share_of_atoms": 0.2}], "energy_above_that_mixture_meV_per_atom": 65}, "structure": {"cell": {"a": 4.764, "c": 11.211}, "sites": [["Ba", "2a", 0, 0, 0], ["Cu", "2c", 0, 0.5, 0.25], ["Au", "2d", 0, 0.5, 0.75], ["Sn", "4e", 0, 0, 0.3675]], "relaxed_in": "r²SCAN", "before_relaxation": {"source": "a calculated one from the Alexandria database", "space_group": "I-4m2", "cell": {"a": 4.841, "c": 11.204}, "sites": [["Ba", "2a", 0, 0, 0], ["Cu", "2c", 0, 0.5, 0.25], ["Au", "2d", 0, 0.5, 0.75], ["Sn", "4e", 0, 0, 0.3667]]}}, "notes_on_the_results": {"notes": ["No lower state came from starting with parallel spins."]}, "run_times": {"relaxation_and_ground_state": ["The learned potential PET-MAD, first guess at the structure, which DFT may not use (5 atoms): 7 s on 4 vCPUs (AMD EPYC).", "r²SCAN single point, 5 runs (5 atoms): from 7 s (75 k-points, spin-polarised) to 19 s (864 k-points) on 4 vCPUs (AMD EPYC), summing to 61 s.", "r²SCAN relaxation (5 atoms, 288 k-points, 4 steps): 15 s on 4 vCPUs (AMD EPYC).", "r²SCAN single point with band energies (5 atoms, 400 k-points, bands at 153 k-points): 17 s on 4 vCPUs (AMD EPYC).", "r²SCAN single point with density of states (5 atoms, 147 k-points, 1,176-point k-mesh for the density of states): 12 s on 4 vCPUs (AMD EPYC).", "r²SCAN+SOC single point with density of states (5 atoms, 147 k-points, 1,176-point k-mesh for the density of states): 22 s on 16 vCPUs (AMD EPYC).", "Together these used 13 vCPU-minutes."]}}